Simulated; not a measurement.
{"formula": "Mn2FeS4", "space_group": "Imma", "property": "band gap", "method": {"name": "HSE06, without phonons or spin–orbit coupling", "program": "dft", "known_error": "In our tests HSE06 and r²SCAN disagreed on which magnets are half-metals, as on Co₂MnSi and Co₂FeSi, and we have no test of one spin's gap against measurement."}, "notes": ["HSE06 exaggerates a metal's splitting of the spins, and can make a half-metal of one that really has no such gap, or no moments.", "The calculation keeps the crystal's symmetry, so it could miss a gap that needs orbitals or charges to order, or atoms to pair.", "The remaining notes are on the crystal's structure and ground state.", "Without a U, r²SCAN can turn an insulating sulfide or selenide with moments into a metal, as r²SCAN did GaV₄S₈ in our tests, though most such metals had no gap in HSE06 either.", "r²SCAN can give a metal moments that are too large, or that the real one lacks, and can choose the wrong order."], "structure": {"cell": {"a": 7.268, "b": 7.142, "c": 10.011}, "sites": [["Mn", "4c", 0.25, 0.25, 0.25], ["Mn", "4e", 0, 0.25, 0.6182], ["Fe", "4a", 0, 0, 0], ["S", "8h", 0, 0.015, 0.2414], ["S", "8i", 0.2318, 0.25, 0.0093]], "relaxed_in": "r²SCAN", "starting_structure": "a calculated one from the Alexandria database"}, "values": {"band_gap_eV": 0.0, "gap_of_one_spin_eV": 2.8}, "ground_state": {"method": "r²SCAN", "program": "dft", "energy_above_hull_meV_per_atom": 63, "band_gap_eV": 0.0, "magnetic_order": "ferrimagnetic"}, "notes_on_the_results": {"notes": ["The valence and conduction bands overlap, by at least 0.24 eV.", "It is a half-metal in HSE06: the minority spin has a gap of 2.80 eV, with the Fermi level about 0.8 eV above the gap's lower edge.", "In r²SCAN it is a half-metal too.", "The remaining notes are on the crystal's structure and ground state.", "The crystal lies 63 meV per atom above another structure of this formula, one built by analogy in space group Fd-3m."]}, "run_times": {"this_property": ["HSE06 single point with band energies, 2 runs (14 atoms, 4×4×4 k-mesh, bands at 10 k-points, spin-polarised): 2.5 to 3.3 min each on 16 vCPUs (Intel Xeon).", "PBEsol+U single point, 6 runs (14 atoms, 2×2×2 k-mesh, spin-polarised): 5 to 15 s each on 4 vCPUs (Intel Xeon), summing to 58 s.", "PBEsol+U search for the lowest filling of the orbitals (14 atoms, 2×2×2 k-mesh, spin-polarised, light settings): 14 s on 4 vCPUs (Intel Xeon).", "Together these used 97 vCPU-minutes."]}}